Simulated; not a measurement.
{"formula": "Na3LiPb2O6", "space_group": "C2/m", "property": "lattice thermal conductivity", "of": {"temperature_K": 300}, "method": {"name": "the phonons' Boltzmann equation with three-phonon, four-phonon and isotope scattering, and wave-like tunnelling between branches, on forces from r²SCAN", "program": "The DFT code, phono3py 4.13 and FourPhonon 1.3, with our own scripts for the force constants", "known_error": "In our test of r²SCAN near 300 K on 7 crystals with such strongly damped phonons, it was typically a factor of 1.4 from the measured value, and mostly too low."}, "notes": ["Na and Li are ordered here on sites with like surroundings, over which a real sample may mix them at random. The conductivity is the ordered model's. Scattering by disorder is left out, so the disordered alloy's may be several times lower, above all where it mixes unlike masses.", "The conductivity is a mean over directions, for the perfect lattice as it is at 0 K, whether or not that survives to this temperature.", "The force constants were fitted to the forces in 118 randomly displaced supercells, with Born charges found by perturbation theory with r²SCAN.", "The strongest bonds set the cubic forces' share, which says little of a loosely held atom.", "The carriers' medians are weighted by the heat that each mode carries, and that of the free path needn't be the product of the other two. These medians follow whichever modes still carry the heat, so more scattering can raise them.", "Branches are counted from the lowest at each wavevector.", "The phonons' mesh has 810 wavevectors, and a listed mode's share of the heat is that of all its equivalent wavevectors together. The modes nearest Γ also stand for the longer waves that the mesh misses, so their shares, and those of the lowest frequencies, depend on the mesh.", "Tunnelling between branches is in the conductivity, and is left out of the shares of the heat and of the medians.", "Wavevectors q are in the reciprocal axes of the conventional cell.", "The vibrations are calculated without spin–orbit coupling, which can shift them with such heavy atoms.", "The remaining notes are on the crystal's structure and ground state.", "The gap in r²SCAN is typically 20 to 30% too narrow, by our tests."], "caution": "Some of these results are doubtful; see the notes after them.", "structure": {"cell": {"a": 5.627, "b": 9.75, "c": 5.76, "beta": 108.86}, "sites": [["Na", "2a", 0, 0, 0], ["Na", "4g", 0, 0.3418, 0], ["Li", "2d", 0, 0.5, 0.5], ["Pb", "4h", 0, 0.1672, 0.5], ["O", "4i", 0.2281, 0, 0.7188], ["O", "8j", 0.2466, 0.3272, 0.7205]], "relaxed_in": "r²SCAN", "starting_structure": "a calculated one from the Open Quantum Materials Database"}, "values": {"conductivity_W_per_m_K": 2.4, "conductivity_by_axis_W_per_m_K": {"a": 2.6, "b": 2.5, "c": 2.1}, "principal_conductivities_W_per_m_K": [2.0, 2.5, 2.6], "isotopically_pure_conductivity_W_per_m_K": 2.4, "conductivity_in_100_nm_grains_W_per_m_K": 1.8, "conductivity_by_axis_within_one_100_nm_grain_W_per_m_K": {"a": 2.0, "b": 2.0, "c": 1.4}, "frequency_below_which_heat_is_carried_in_100_nm_grains_cm-1": {"50%": 59, "90%": 187}, "percent_of_heat_by_the_lowest_three_branches_in_100_nm_grains": 77, "lattice_thermal_diffusivity_mm2_per_s": 0.84, "isochoric_heat_capacity_MJ_per_m3_K": 2.81, "heat_carriers": {"median_free_path_nm": 21, "median_speed_km_per_s": 2.7, "median_lifetime_ps": 6.7, "percent_of_heat_capacity_that_carries_half_the_heat": 0.49}, "frequency_below_which_heat_is_carried_cm-1": {"50%": 48, "90%": 154}, "percent_of_heat_by_frequency_cm-1": {"0 to 50": 53, "50 to 100": 33, "100 to 150": 4, "150 to 200": 4, "200 to 250": 1, "250 to 300": 0, "300 to 350": 1, "over 350": 4}, "percent_of_heat_by_branch": {"1": 17, "2": 39, "3": 27, "4": 5, "5": 0, "6": 1, "7 to 36": 11}, "modes_that_carry_the_most_heat": [{"branch": 3, "at": "q = (0, 0, 1/9)", "equivalent_wavevectors": 2, "frequency_cm-1": 31, "speed_km_per_s": 4.4, "lifetime_ps": 37, "percent_of_heat": 4.4}, {"branch": 2, "at": "q = (1/9, 0, −1/9)", "equivalent_wavevectors": 2, "frequency_cm-1": 24, "speed_km_per_s": 3.0, "lifetime_ps": 75, "percent_of_heat": 4.3}, {"branch": 3, "at": "q = (1/9, 0, 0)", "equivalent_wavevectors": 2, "frequency_cm-1": 35, "speed_km_per_s": 4.9, "lifetime_ps": 24, "percent_of_heat": 3.5}, {"branch": 2, "at": "q = (0, 1/5, 1/9)", "equivalent_wavevectors": 4, "frequency_cm-1": 29, "speed_km_per_s": 2.9, "lifetime_ps": 38, "percent_of_heat": 3.4}, {"branch": 2, "at": "q = (1/9, 1/5, 0)", "equivalent_wavevectors": 4, "frequency_cm-1": 28, "speed_km_per_s": 2.8, "lifetime_ps": 34, "percent_of_heat": 2.9}, {"branch": 2, "at": "q = (0, 1/5, 0)", "equivalent_wavevectors": 2, "frequency_cm-1": 19, "speed_km_per_s": 2.8, "lifetime_ps": 55, "percent_of_heat": 2.9}, {"branch": 3, "at": "q = (0, 1/5, 0)", "equivalent_wavevectors": 2, "frequency_cm-1": 34, "speed_km_per_s": 4.9, "lifetime_ps": 15, "percent_of_heat": 2.4}, {"branch": 1, "at": "q = (1/9, 0, −1/9)", "equivalent_wavevectors": 2, "frequency_cm-1": 22, "speed_km_per_s": 2.7, "lifetime_ps": 49, "percent_of_heat": 2.3}], "heat_capacity_weighted_anharmonic_linewidth_percent_of_frequency": 7.4, "that_linewidth_without_four_phonon_scattering_percent": 3.5, "cubic_forces_at_classical_thermal_displacements_percent_of_harmonic": 19, "four_phonon_percent_of_heat_carrying_phonons_scattering": 13, "tunnelling_percent_of_conductivity": 16}, "ground_state": {"method": "r²SCAN", "program": "dft", "energy_above_hull_meV_per_atom": 0, "magnetic_order": "none"}, "notes_on_the_results": {"notes": ["The direction of the lowest principal value lies 3° from the normal to a and b.", "The conductivity would be 18% higher without four-phonon scattering, and unchanged in the relaxation-time approximation.", "Our own correction for the longest sound waves, which phono3py's mesh samples poorly, gives 14% of the conductivity.", "The grains' walls are taken to scatter every phonon. The conductivity in grains includes 0.39 W/(m K) of tunnelling, which was calculated again with the walls' scattering added to the modes' widths. The values by axis within one grain include tunnelling.", "Tunnelling isn't calculated again for the mean values without four-phonon scattering and with one isotope of each element, but is held at 0.39 W/(m K).", "By the fitted force constants, the lowest optical mode at Γ is 95 cm⁻¹, moving the atoms mostly along c, with 94% of its kinetic energy on Pb; and the lowest mode of the waves that double the cell, at q = (0, 0, 1/2), is 54 cm⁻¹, moving the atoms mostly along b, with 86% of its kinetic energy on Pb and 11% on O. A mode can be low because its atoms are heavy, so these shares needn't show which atom is held most loosely.", "At 300 K its phonons are strongly damped. Heat then also shifts their frequencies, which is left out, and can change the value by a third or more.", "A separate calculation of its harmonic spectrum, by frozen waves, found no imaginary mode at its own wavevectors."]}, "run_times": {"this_property": ["Drawing of randomly displaced supercells: 2 s on 4 vCPUs (Intel Xeon).", "r²SCAN single point, 86 runs: from 4 s (48 atoms, 12 k-points) to 28 s (60 atoms, 12 k-points) on 16 vCPUs, summing to 19 min.", "r²SCAN single point, 36 runs: from 19 s (36 atoms, 12 k-points) to 69 s (48 atoms, 9 k-points) on 4 vCPUs (Intel Xeon), summing to 20 min.", "r²SCAN DFPT permittivity and Born charges with their ground state (12 atoms, 96 k-points, further k-points of its own for the field's response): 24 s on 16 vCPUs (Intel Xeon).", "phono3py and FourPhonon, phonon Boltzmann transport with three-phonon scattering and randomly sampled four-phonon processes, after a fit of force constants to given forces (12 atoms, 810 three-phonon q-points): 6.8 min on 16 vCPUs (AMD EPYC).", "Together these used 8.4 vCPU-hours."]}}